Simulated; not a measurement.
{"formula": "BaY2O4", "space_group": "Cmcm", "property": "band gap", "method": {"name": "HSE06, without phonons or spin–orbit coupling, but for the values that name the coupling", "program": "dft"}, "notes": ["Coordinates of k are in the reciprocal axes of the conventional cell."], "caution": "The crystal's structure or ground state is in some doubt; see the notes after the results.", "structure": {"cell": {"a": 3.429, "b": 11.31, "c": 11.411}, "sites": [["Ba", "4c", 0, 0.1124, 0.25], ["Y", "8f", 0, 0.3656, 0.0708], ["O", "4a", 0, 0, 0], ["O", "4c", 0, 0.44, 0.25], ["O", "8f", 0, 0.261, 0.6022]], "relaxed_in": "r²SCAN", "starting_structure": "a calculated one from the Alexandria database"}, "values": {"band_gap_eV": 4.41, "gap_type": "indirect, but nearly direct", "valence_top_at": "zone-boundary point k = (0, 1, 0.5)", "conduction_bottom_at": "zone-boundary point k = (0, 1, 0)", "least_direct_gap_eV": 4.44, "least_direct_gap_at": "zone-boundary point k = (0, 1, 0)", "band_gap_with_spin_orbit_eV": 4.4}, "ground_state": {"method": "r²SCAN", "program": "dft", "energy_above_hull_meV_per_atom": 44, "band_gap_eV": 3.43, "magnetic_order": "none"}, "notes_on_the_results": {"notes": ["At their nearest, the two edges' k-points lie 0.28 Å⁻¹ apart.", "The gap with spin–orbit coupling is HSE06's, less the 0.01 eV that the coupling takes from the gap in r²SCAN on this structure.", "The remaining notes are on the crystal's structure and ground state.", "The crystal lies 44 meV per atom above another structure of this formula, one from the Materials Project in space group Pnma."], "on_the_method": {"known_error": "In our tests on crystals other than halides to which it gave 4 to 6 eV, HSE06 missed 14 measured band gaps by 0.4 eV on average, nearly always too narrow, and 28 edges of absorption by as much, either way."}}, "run_times": {"this_property": ["HSE06 single point with band energies (14 atoms, 24 k-points, bands at 4 k-points): 17 s on 16 vCPUs (AMD EPYC).", "r²SCAN+SOC single point with band energies (14 atoms, 48 k-points, with a search for the band edges over many further k-points): 17 s on 16 vCPUs (AMD EPYC).", "Together these used 9.1 vCPU-minutes.", "Of these, the runs added for a study of the band edges with spin–orbit coupling (methods run: r²SCAN+SOC) used 4.5 vCPU-minutes.", "A calculation may also rest on runs that weren't added for it."]}}